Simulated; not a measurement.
{"formula": "KNO3", "space_group": "Pnma", "property": "the electronic and static permittivities, Born charges and optical vibrations at Γ", "method": {"name": "the dielectric response, starting from the crystal as relaxed in r²SCANh", "program": "our DFT code", "run_in": "r²SCANh", "as_run": ["Our DFT code calculated the response to a field and the vibrations at Γ by perturbation theory in r²SCANh, for the relaxed crystal. The force constants come from a coarser k-mesh than usual, and are corrected by the change that r²SCAN shows between the two."], "by_quantity": ["birefringence: r²SCANh, of the electrons alone, at long wavelengths; in size", "refractive index: r²SCANh, of the electrons alone, at long wavelengths"], "in_general": "Perturbation theory gives the electronic permittivity and, except in most magnets, the Born charges. Where it can't take the ground state's functional, another stands in. Harmonic vibrations give the ions' part. Against measurements, r²SCAN's electronic permittivity was typically 5% off (HSE06's 2%), at worst 31% high or 66% low, and the top frequency 3%. Across 120 crystals, r²SCAN's static permittivity was typically 4% off below 20, and 21% above. Our DFT code gives the electrons' response and force constants. A repeat uses VASP. Our own scripts take slopes where runs give only forces or Berry phases, impose symmetry and sum rules, find the modes, and apply Gonze and Lee's formulas."}, "notes": ["Our DFT code calculated the response to a field and the vibrations at Γ by perturbation theory in r²SCANh, for the relaxed crystal. The force constants come from a coarser k-mesh than usual, and are corrected by the change that r²SCAN shows between the two."], "values": {"electronic_permittivity": 2.05, "static_permittivity": 4.2, "refractive_index": 1.431, "birefringence": 0.156, "lowest_optical_vibration_at_Γ_in_cm⁻¹": 57, "highest_vibration_at_Γ_without_the_longitudinal_shift_in_cm⁻¹": 1513, "highest_vibration_at_Γ_with_the_longitudinal_shift_in_cm⁻¹": 1519}, "structure": {"cell": {"a": 6.243, "b": 5.411, "c": 9.177}, "sites": [["K", "4c", 0.2457, 0.25, 0.0836], ["N", "4c", 0.0913, 0.25, 0.7462], ["O", "4c", 0.0949, 0.25, 0.6104], ["O", "8d", 0.0915, 0.0504, 0.8143]], "relaxed_in": "r²SCANh", "starting_structure": "a measured one from the Crystallography Open Database"}, "notes_on_the_results": {"notes": ["Electronic permittivity ε∞, with the ions held: 1.76 along a, 2.19 along b and 2.19 along c, with a mean of 2.05. Well below the gap and above the vibrations, the mean gives a refractive index of 1.431, and the birefringence is 0.156.", "Born charges in e, as means over directions: K +1.19, N +1.75 (principal values +0.25, +2.49 and +2.51), O1 −0.98 (principal values −1.78, −0.71 and −0.45), O2 −0.98 (principal values −1.78, −0.71 and −0.45).", "Static permittivity, with the ions free and the cell held: 3.85 along a, 4.37 along b and 4.31 along c, with a mean of 4.18. Of the 2.13 that the ions add to the mean, 0.69 comes from the vibration at 122 cm⁻¹ (kinetic energy 62% K and 29% O), 0.59 from that at 155 cm⁻¹ (57% K and 35% O) and 0.57 from that at 159 cm⁻¹ (59% K and 33% O). The polar vibrations' mean frequency, weighted by what each adds and taken over inverse squares, is 146 cm⁻¹. That leaves out those under 122 cm⁻¹, which together add only 0.08.", "Optical vibrations at Γ, without the longitudinal shift, run from 57 to 1513 cm⁻¹, and number 57. The lowest one's kinetic energy is 58% O, 28% K and 14% N, and the highest one's 70% N and 30% O. With the field that a long polar wave brings, the highest frequency in any direction is 1519 cm⁻¹."]}, "run_times": {"this_calculation": ["Our DFT code, r²SCANh DFPT Γ-point phonons with their ground state (20 atoms, 18 k-points): 24 min on 16 vCPUs (Intel Xeon).", "Our DFT code, r²SCAN DFPT Γ-point phonons with their ground state, 2 runs (20 atoms): 15 s (18 k-points) and 41 s (36 k-points) on 16 vCPUs.", "Our DFT code, r²SCANh single point (20 atoms, 8 k-points): 8 s on 16 vCPUs (AMD EPYC).", "Our DFT code, r²SCANh DFPT permittivity and Born charges with their ground state (20 atoms, 8 k-points): 2.2 min on 16 vCPUs (AMD EPYC).", "Together these used 7.2 vCPU-hours."]}}